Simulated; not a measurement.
{"formula": "UGeS", "space_group": "P4/nmm", "property": "surface energy and work function", "of": {"face": "(1 0 0)", "termination": "UGeS, with UGeS at 1.93 Å beneath it as cut"}, "method": {"name": "r²SCAN on a slab", "program": "dft", "known_error": "In our r²SCAN tests on four faces of Fe and Ni, work functions were 0.25 to 1.0 eV too low, and Fe's mean surface energy matched measurement; other magnets' are untested."}, "notes": ["The slab was started in the crystal's magnetic order, and no other was tried at the face.", "Its f electrons can settle in other orbitals than the crystal's, which isn't checked directly. In our tests that moved a metal's surface energy by about 0.1 J/m², and made an oxide's far too high.", "The surface stress is rough: in our test on one face of a metal, it went from 0.8 to 1.9 N/m with the mesh and the thickness.", "The moments are sizes, for each element's outermost atoms, however deep those lie. Each is within a sphere whose radius is about 0.4 of its atom's shortest bond, so a change in that bond at the face changes the value by that alone.", "The cut breaks 12.1 U–S (2.81 Å), 6.1 Ge–Ge (2.72 Å) and 6.1 U–Ge (3.13 Å) bonds per nm², for the two new faces together.", "The slab is bare and stoichiometric. A learned potential (PET-OMat) chose its cut and starting positions, from which r²SCAN relaxed it. A reconstruction may have been missed, and no other thickness was tried.", "The values leave out spin–orbit coupling.", "The remaining notes are on the crystal's structure and ground state.", "A partly filled 5f shell has several states in r²SCAN, and a calculation can end in one that is up to 0.1 eV per atom above the lowest, with another gap and another ranking of the magnetic orders. In our tests, r²SCAN's volumes for metals with moments on uranium ran from 4% too small to 7% too large.", "DFT can miss strong correlation in the 5f bands of uranium, so the real states at the Fermi level may be quite different.", "r²SCAN can give a metal moments that are too large, or that the real one lacks, and can choose the wrong order."], "caution": "The crystal's structure or ground state is in some doubt; see the notes after the results.", "structure": {"origin_choice": 2, "cell": {"a": 3.852, "c": 8.551}, "sites": [["U", "2c", 0.25, 0.25, 0.2881], ["Ge", "2a", 0.75, 0.25, 0], ["S", "2c", 0.25, 0.25, 0.6288]], "relaxed_in": "r²SCAN", "starting_structure": "a calculated one from the Materials Project", "slab": {"atoms": 36, "thickness_A": 11.6, "surface_cell": {"a": 3.85, "b": 17.1, "gamma": 90.0}}}, "values": {"surface_energy_J_per_m2": 1.2, "work_function_eV": 3.82, "tensile_surface_stress_averaged_over_directions_N_per_m": 0.9, "outer_atoms_move_out_from_slab_middle_A": {"U": -0.2, "Ge": -0.17, "S": 0.07}, "moment_within_spheres_of_topmost_atoms_μB": {"U": 2.34}, "their_moment_within_spheres_in_the_crystal_μB": {"U": 2.21}}, "ground_state": {"method": "r²SCAN", "program": "dft", "energy_above_hull_meV_per_atom": 0, "magnetic_order": "antiferromagnetic"}, "notes_on_the_results": {"notes": ["Another cut of this face gives 1.2 J/m².", "The remaining notes are on the crystal's structure and ground state.", "The ground state's moments on uranium are the spins alone, without the orbital moments that spin–orbit coupling brings. The real moments on uranium, and their order, may be quite different, and in many such metals they vanish."]}, "run_times": {"this_property": ["The learned potential PET-OMat, first guess at the structure, which DFT may not use (12 atoms): 10 s on 4 vCPUs (AMD EPYC).", "The learned potential PET-OMat, screening and relaxations of candidate slabs, 3 runs (at most 96 atoms): from 50 s (1 face) to 2.3 min (13 faces) on 16 vCPUs (AMD EPYC), summing to 4.1 min.", "r²SCAN relaxation in a fixed cell, 3 runs (spin-polarised, cell with vacuum): from 2.3 min (12 atoms, 100 k-points, 5 steps) to 43 min (36 atoms, 20 k-points, 9 steps) on 16 vCPUs, summing to 85 min.", "r²SCAN relaxation in a fixed cell (36 atoms, 30 k-points, spin-polarised, cell with vacuum, 5 steps): 54 min on 32 vCPUs (AMD EPYC).", "r²SCAN single point, 5 runs (spin-polarised): from 53 s (12 atoms, 900 k-points) to 18 min (36 atoms, 45 k-points, cell with vacuum) on 16 vCPUs, summing to 25 min.", "r²SCAN single point, 2 runs (36 atoms, 60 k-points, spin-polarised, cell with vacuum): 74 to 77 min each on 32 vCPUs (Intel Xeon).", "r²SCAN relaxation in a fixed cell, with its SCF unconverged (36 atoms, 30 k-points, spin-polarised, cell with vacuum): 7.0 min on 16 vCPUs (AMD EPYC).", "r²SCAN single point, with its SCF unconverged, 2 runs (36 atoms, 60 k-points, spin-polarised, cell with vacuum): 24 to 35 min each on 16 vCPUs (AMD EPYC).", "Together these used 158 vCPU-hours.", "These runs were for 4 cuts of its faces together."]}}